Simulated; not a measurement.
{"formula": "MgTiRuIr", "space_group": "F-43m", "property": "relaxed structure and formation energy", "method": {"name": "r²SCAN", "program": "dft", "known_error": "On alloys and other crystals with few anions or none in our tests, it missed measured formation enthalpies by 0.05 eV per atom and volumes by 1.5% on average. Its competing phases and elements may have used any of our builds. Put on one zero, their energies agreed within 0.13 meV per atom in nine of ten, but about one magnetic run in fifty ended in another state."}, "notes": ["A learned potential took the relaxation's first steps, and DFT finished it. No distortion of lower symmetry was looked for, except any that an order of spins or orbitals brings, so the crystal may be unstable against one.", "The values with spin–orbit coupling rest on a further run, with no atom moved. All the others leave it out.", "The hull is built from a list of measured and predicted phases of these elements, in the same method. Most of those were relaxed by a learned potential and then loosely by DFT, which in a few left the potential's cell as it was.", "In our tests the cohesive energies of 22 transition metals missed by 0.4 eV per atom on average, and a compound carries its elements' errors in proportion.", "The states at the Fermi level are averaged over about 0.1 eV.", "Our list of phases has no other structure of this formula, so none was compared."], "structure": {"cell": {"a": 6.148}, "sites": [["Mg", "4a", 0, 0, 0], ["Ti", "4b", 0.5, 0.5, 0.5], ["Ru", "4c", 0.25, 0.25, 0.25], ["Ir", "4d", 0.75, 0.75, 0.75]], "relaxed_in": "r²SCAN", "before_relaxation": {"source": "a calculated one from the Alexandria database", "space_group": "F-43m", "cell": {"a": 6.19}, "sites": [["Mg", "4a", 0, 0, 0], ["Ti", "4b", 0.5, 0.5, 0.5], ["Ru", "4c", 0.25, 0.25, 0.25], ["Ir", "4d", 0.75, 0.75, 0.75]]}}, "values": {"formation_energy_eV_per_atom": -0.624, "energy_above_hull_meV_per_atom": 45, "cohesive_energy_eV_per_atom": 5.58, "band_gap_eV": 0.0, "states_at_fermi_level_per_eV_per_atom": 0.66, "unenhanced_sommerfeld_coefficient_mJ_per_K2_per_mol_of_atoms": 1.55, "density_g_per_cm3": 10.44, "volume_Å3_per_atom": 14.53, "magnetic_order": "none", "formation_energy_with_spin_orbit_eV_per_atom": -0.618, "band_gap_with_spin_orbit_eV": 0.0, "states_at_fermi_level_with_spin_orbit_per_eV_per_atom": 0.68, "dimensions_of_bonding": 3, "is_polar": false, "nearest_neighbours_Å": {"Mg–Ir": 2.66, "Ti–Ru": 2.66}, "neighbours": {"Mg": "4 Ir at 2.66 Å, 4 Ru at 2.66 Å and 6 Ti at 3.07 Å", "Ti": "4 Ru at 2.66 Å, 4 Ir at 2.66 Å and 6 Mg at 3.07 Å", "Ru": "4 Ti at 2.66 Å, 4 Mg at 2.66 Å and 6 Ir at 3.07 Å", "Ir": "4 Mg at 2.66 Å, 4 Ti at 2.66 Å and 6 Ru at 3.07 Å"}, "lowest_mixture_of_other_formulas": [{"formula": "MgTiIr2", "space_group": "Fm-3m", "share_of_atoms": 0.5, "formation_energy_eV_per_atom": -0.861, "structure_is_from": "the Materials Project"}, {"formula": "TiRu", "space_group": "Pm-3m", "share_of_atoms": 0.25, "formation_energy_eV_per_atom": -0.839, "structure_is_from": "the Materials Project"}, {"formula": "Mg3Ru2", "space_group": "P4_132", "share_of_atoms": 0.208, "formation_energy_eV_per_atom": -0.138, "structure_is_from": "the Materials Project"}, {"formula": "Ru", "share_of_atoms": 0.042}], "energy_above_that_mixture_meV_per_atom": 45}, "notes_on_the_results": {"notes": ["The formation energy is relative to hcp Mg, ω-Ti (lower in r²SCAN than its usual form), hcp Ru and fcc Ir.", "No lower state came from starting with parallel or opposed spins."]}, "run_times": {"relaxation_and_ground_state": ["The learned potential PET-MAD, first guess at the structure, which DFT may not use (4 atoms): 12 s on 4 vCPUs (AMD EPYC).", "r²SCAN single point, 12 runs: from 3 s (4 atoms, 8×8×8 k-mesh, light settings) to 15 s (8 atoms, 256 k-points, spin-polarised, light settings) on 4 vCPUs (AMD EPYC), summing to 85 s.", "r²SCAN relaxation, 2 runs (4 atoms): 8 s (9×9×9 k-mesh, 5 steps) and 11 s (15×15×15 k-mesh, 4 steps) on 4 vCPUs (AMD EPYC).", "r²SCAN single point with band energies (4 atoms, 9×9×9 k-mesh, bands at 132 k-points): 8 s on 4 vCPUs (AMD EPYC).", "r²SCAN single point with density of states (4 atoms, 13×13×13 k-mesh): 10 s on 4 vCPUs (AMD EPYC).", "r²SCAN+SOC single point with density of states (4 atoms, 13×13×13 k-mesh): 8 s on 16 vCPUs (AMD EPYC).", "Together these used 11 vCPU-minutes."]}}